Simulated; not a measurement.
{"formula": "Bi3FeO7", "space_group": "P2_1", "property": "dielectric response", "method": {"name": "r²SCAN+U (U = 2.5 eV on Fe) finite displacements for the vibrations and the Born charges, by forces and Berry phases, and PBEsol+U (U = 3.5 eV on Fe) perturbation theory for the electronic permittivity, at 0 K, in its magnetic order", "program": "dft", "known_error": "In our tests on magnetic insulators, nearly all with a U, PBEsol's electronic permittivity on its own structures was typically 17% above the measured one (17 crystals, whose mean errors ran from 5 to 40%), and in CrN, where it stood in as it does here, both permittivities were about 35% above those of one measured film."}, "notes": ["r²SCAN can greatly overstate the polar distortion of a salt of Pb or Bi, and the frequencies and the static permittivity may then be well off.", "The indices and the reflectance, at normal incidence, hold well below the gap and above the vibrations, and the polarisability is by Clausius and Mossotti's relation. A single permittivity is a mean over directions, and the single index and the reflectance follow from the mean electronic permittivity. The principal indices are listed lowest first, and the birefringence is their spread.", "Tensors have x along a and y in the plane of a and b, and a Born tensor is that of the atom at its site's listed position, with a row for each direction of the field. An element's sites are numbered in the structure's order.", "The listed frequencies are harmonic, at Γ and transverse, with each degenerate set given once. Stability away from Γ wasn't calculated.", "The static permittivity is for a cell that keeps its shape, so it leaves out any part from a piezoelectric strain.", "The values leave out spin–orbit coupling.", "The remaining notes are on the crystal's structure and ground state.", "In our tests on oxides, the gap in r²SCAN with a U missed measured ones by 0.5 eV on average, and was about as often too wide as too narrow.", "r²SCAN+U can choose the wrong magnetic order, or give one to a crystal that really has none."], "caution": "Some of these results are doubtful; see the notes after them.", "values": {"static_permittivity": 30.9, "electronic_permittivity": 9.05, "ionic_permittivity": 21.8, "refractive_index": 3.01, "principal_refractive_indices": [2.938, 2.979, 3.106], "birefringence": 0.167, "reflectance_below_the_gap": 0.251, "electronic_polarisability_Å3_per_formula_unit": 26.7, "static_permittivity_tensor": [[26.1, 0, -3.3], [0, 38.4, 0], [-3.3, 0, 28.2]], "electronic_permittivity_tensor": [[9.5, 0, 0.3], [0, 8.63, 0], [0.3, 0, 9.02]], "born_charges_e": [{"site": "Bi1", "mean": 4.62, "tensor": [[4.36, -0.49, -0.07], [0.11, 5.14, -0.19], [0.31, -0.54, 4.36]]}, {"site": "Bi2", "mean": 4.41, "tensor": [[4.32, 0.32, -0.4], [0.42, 4.56, -0.21], [-0.57, 0.22, 4.35]]}, {"site": "Bi3", "mean": 5.12, "tensor": [[4.36, 0.14, -0.18], [0.54, 5.66, 0.31], [-0.35, 0.3, 5.34]]}, {"site": "Fe", "mean": 4.28, "tensor": [[4.64, 1.36, -0.08], [0.25, 3.45, 0.04], [-0.1, 0.16, 4.76]]}, {"site": "O1", "mean": -2.93, "tensor": [[-1.79, 0.11, 0.56], [0.43, -3.14, -0.74], [0.69, -0.32, -3.85]]}, {"site": "O2", "mean": -2.85, "tensor": [[-3.11, -0.49, 0.3], [-0.75, -2.72, 0.65], [0.41, 0.37, -2.73]]}, {"site": "O3", "mean": -2.66, "tensor": [[-2.84, -0.12, -0.03], [0.2, -2.99, 0.13], [-0.26, 0.15, -2.13]]}, {"site": "O4", "mean": -2.46, "tensor": [[-2.54, -0.29, -0.09], [-0.63, -2.25, 0.64], [-0.16, 0.41, -2.59]]}, {"site": "O5", "mean": -2.29, "tensor": [[-2.55, -0.09, -0.02], [0.46, -2.81, 0.06], [0.23, -0.04, -1.51]]}, {"site": "O6", "mean": -2.78, "tensor": [[-3.06, 0.33, -0.49], [0.24, -2.27, 0.27], [-0.56, 0.56, -3.0]]}, {"site": "O7", "mean": -2.47, "tensor": [[-1.79, -0.48, 0.51], [-0.58, -2.63, 0.13], [0.35, 0.21, -2.99]]}], "infrared_active_frequencies_cm-1": [51, 58, 68, 69, 72, 82, 85, 103, 103, 113, 116, 117, 129, 135, 142, 153, 156, 169, 170, 180, 192, 194, 202, 215, 225, 226, 226, 239, 243, 253, 255, 272, 277, 279, 304, 313, 328, 330, 346, 361, 364, 381, 387, 388, 395, 405, 413, 428, 435, 457, 466, 474, 485, 488, 516, 520, 529, 532, 542, 582, 589, 617, 635], "permittivity_that_each_adds": [0.03, 0.28, 0.56, 0.06, 0.06, 0.76, 0.55, 0.44, 0.51, 0.04, 0.51, 1.96, 0.65, 0.0, 0.06, 0.3, 0.4, 1.31, 0.04, 0.0, 0.18, 0.6, 0.26, 2.75, 1.54, 0.32, 0.18, 0.18, 0.49, 0.15, 0.91, 0.01, 0.64, 0.59, 0.44, 0.41, 0.83, 0.02, 0.44, 0.34, 0.07, 0.0, 0.11, 0.36, 0.12, 0.03, 0.33, 0.01, 0.09, 0.19, 0.0, 0.0, 0.14, 0.36, 0.01, 0.03, 0.0, 0.01, 0.08, 0.05, 0.01, 0.01, 0.02], "other_optical_frequencies_cm-1": [], "highest_polar_longitudinal_frequency_cm-1": 640}, "structure": {"cell": {"a": 6.353, "b": 7.566, "c": 6.683, "beta": 107.32}, "sites": [["Bi", "2a", 0.0103, 0, 0.4937], ["Bi", "2a", 0.4432, 0.7396, 0.4327], ["Bi", "2a", 0.4515, 0.4828, 0.9815], ["Fe", "2a", 0.0138, 0.251, 0.0164], ["O", "2a", 0.0528, 0.2887, 0.308], ["O", "2a", 0.0827, 0.6959, 0.3109], ["O", "2a", 0.109, 0.5005, 0.9503], ["O", "2a", 0.3123, 0.8199, 0.0909], ["O", "2a", 0.3424, 0.2084, 0.0365], ["O", "2a", 0.3481, 0.4963, 0.6493], ["O", "2a", 0.4249, 0.01, 0.6942]], "relaxed_in": "r²SCAN+U (U = 2.5 eV on Fe)", "starting_structure": "a calculated one from the Alexandria database"}, "ground_state": {"method": "r²SCAN+U", "program": "dft", "energy_above_hull_meV_per_atom": 63, "magnetic_order": "antiferromagnetic"}, "notes_on_the_results": {"notes": ["Perturbation theory here doesn't take r²SCAN with spin, so the electronic permittivity is PBEsol+U's, on the same structure. HSE06 gave no electronic permittivity. The response to a field didn't converge with the k-points of our usual mesh, and no finer one was run. So PBEsol stood in for HSE06, with a U of 3.5 eV on Fe. In our tests PBEsol+U's value was 8 to 34% above HSE06's in seven magnets, and 81% in one with a narrow gap, so it doesn't compare well with another crystal's in HSE06.", "Of the 21.8 that the ions add to the mean permittivity, 2.75 comes from the vibration at 215 cm⁻¹ (kinetic energy 79% O and 16% Fe) and 1.96 from that at 117 cm⁻¹ (41% O, 32% Fe and 27% Bi). The lowest vibration that adds 0.1 or more is at 58 cm⁻¹ (80% Bi and 19% O), and adds 0.28. The polar vibrations' mean frequency, weighted by what each adds and taken over inverse squares, is 147 cm⁻¹.", "The lowest optical vibration's kinetic energy is 93% Bi, and the highest one's 98% O.", "With so narrow a gap the electronic permittivity can be far off.", "Whether it has a gap depends on its magnetic state, since it is a metal in at least one other that was tried.", "A comparison in PBEsol, with a U of 3.5 eV on Fe, on the crystal relaxed again, gave no result. In PBEsol+U the least direct gap is only 0.22 eV, under our limit of 0.3 eV, below which the response to a field may not be converged. That relaxation, and any run in PBEsol with phonons or Berry phases, count in this record's times, but not in its values.", "A separate calculation in HSE06, on the structure that is given, and free to go on to a finer k-mesh, gave a mean electronic permittivity of 6.33. HSE06 was usually the nearer to measurement in our tests on magnets, so this record's electronic permittivity and indices may be too high by more than its known error says. But with so narrow a gap HSE06's can be far off too.", "The remaining notes are on the crystal's structure and ground state.", "The crystal's relaxation began in space group C222_1 with 22 atoms in the primitive cell, and didn't keep that symmetry.", "The pattern of the opposed spins is in doubt, since the order that was lowest in rougher runs seems to lack a change of structure by which the ground state gained."]}, "run_times": {"this_property": ["r²SCAN+U finite-difference Γ-point phonons with their ground state (22 atoms, 72 k-points, spin-polarised): 78 min on 16 vCPUs (AMD EPYC).", "r²SCAN+U single point with Berry-phase polarisation, 67 runs (22 atoms, 180 k-points, spin-polarised): 3.7 to 8.7 min each on 16 vCPUs, summing to 5.6 h.", "HSE06 single point (22 atoms, 36 k-points, spin-polarised): 1.8 min on 16 vCPUs (AMD EPYC).", "HSE06 DFPT permittivity and Born charges with their ground state (22 atoms, 36 k-points, spin-polarised): 53 min on 32 vCPUs (AMD EPYC).", "PBEsol+U single point, 6 runs (spin-polarised): from 27 s (44 atoms, 16 k-points) to 2.1 min (44 atoms, 75 k-points) on 16 vCPUs (AMD EPYC), summing to 7.5 min.", "PBEsol+U single point with band energies, 6 runs (22 atoms, 128 k-points, spin-polarised): from 38 s (bands at 15 k-points) to 2.0 min (bands at 245 k-points) on 16 vCPUs, summing to 7.1 min.", "PBEsol+U DFPT permittivity and Born charges with their ground state (22 atoms, 128 k-points, 512-point k-mesh for the field's response in a reduced basis, spin-polarised): 7.2 min on 32 vCPUs (AMD EPYC).", "PBEsol+U relaxation (44 atoms, 36 k-points, spin-polarised, 10 steps): 3.5 min on 16 vCPUs (AMD EPYC).", "Together these used 149 vCPU-hours."]}}